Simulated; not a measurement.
{"property": "formation energy and charge levels of a defect in a 2D semiconductor or insulator", "host": "monolayer PdS₂ (pentagonal)", "formula": "PdS2", "defect": "an adatom of Pt", "symbol": "Pt_ad", "series": ["Adatoms on monolayer PdS₂, with what is put in changing", "Monolayers with Pt as an adatom, with the host changing"], "method": "Plane-wave PAW DFT in our DFT code, on a free-standing monolayer that repeats only in its plane, with no symmetry and no vibrations. r²SCAN+rVV10 made 126 rough relaxations in a cell of 48 sites at one k-point, from different sites, remade bonds, random moves and net spins, and from the lowest neutral shapes among 120 relaxations in a learned potential. The search had no starts from the learned potential PET-MAD. In 3,051 other cases its starts gave a neutral form over 0.1 eV (4% of a typical gap) below the other first starts' in 1.0%, and such a form of another defect in 2.4%. That test covered only neutral states. r²SCAN+rVV10 relaxed the lowest few at each charge in the main cell of 72 sites at Γ, and HSE06, which has no dispersion here, relaxed the lowest few of those, and each charge's shape at the next. r²SCAN+rVV10 also tried HSE06's lowest. rev-vdW-DF2 relaxed only r²SCAN+rVV10's lowest, or failing that HSE06's. Each of these three functionals has its own lattice, which is held. Forces were brought under 0.025 eV/Å. The charges from −2 to +2 were tried. The screened hybrid is a single point on HSE06's structure. It is r²SCAN with a share of exact exchange that follows the sheet's calculated screening, from 7% at short range to 100% at long range. Spin–orbit coupling is only in the values that name it, which are single points with any moment along the normal. Each listed charge's lowest state in the main cell was tested by our DFT code's search for lower electronic states. A charged cell is corrected to a lone defect by our own form of the dielectric-slab correction (after Komsa and others, Phys. Rev. X 4, 031044), with r²SCAN+rVV10's static polarisabilities and the far atoms' potentials.", "lab_check_and_known_error": "This kind missed its lab check for levels, sites and ionisation energies, and passed it for the type of doping. The levels were measured by tunnelling in Mo and W dichalcogenides on substrates, while these sheets are free, and are themselves uncertain by 0.1 to 0.35 eV. With spin–orbit shifts added, HSE06's one-electron levels missed 21 measured depths by 0.30 eV on average (14% of the gap, against a mark of 10%), mostly by being shallower, and ordered 87% of clearly different pairs rightly. Its charge transition levels missed 12 by 0.29 eV (15%), the screened hybrid's by 0.27 (14%), and both ordered only 55% rightly. HSE06 had the measured type of doping in 24 of 26 cases, and the site, shape or spin in 10 of 14, some of them measured on thicker crystals, and two hosts' ionisation energies missed by 3% on average. Before doubtful measurements were set aside those were 25 of 29, 10 of 15 and, for three hosts, 6%. No formation energy was checked against a measurement. In r²SCAN+rVV10, and mostly in Mo and W dichalcogenides, a cell about twice as large moved formation energies and levels by 0.02 eV on average (under 1% of the mean energy or gap), though a shallow carrier's can move by 0.2. In that functional VASP repeated 49 formation energies to 0.02 eV on average (0.7% of their mean size), and 99 levels to under 0.01 eV (0.3% of the gap). In 59 cases from across this kind, a search with three times the starts found an HSE06 state that was over 0.1 eV lower (4% of a typical gap) at 10 of 195 charges, by up to 0.85 eV, though at none in a Mo or W dichalcogenide.", "definitions": "A defect counts as named while its guests stay near their sites and no other atom leaves its own by most of a bond. Other defects of the same atoms, such as swaps, weren't searched in full. Charge transition levels are thermodynamic, between the lowest shapes and spins found at each charge, and include the weakly screened energy of charging a sheet in vacuum. Of the band gaps, only the screened hybrid's and G₀W₀'s have that energy too, so a level just beyond another method's edge (a negative depth) can be inside a free sheet's gap. The screened hybrid's depths can be a few tenths of an eV too large, as its gap is mostly wider than G₀W₀'s and lacks spin–orbit coupling. A substrate or a dielectric would narrow the gap, and make donors and acceptors shallower. A carrier spreads over the cell if its mean weight on the outer half of the atoms is over 60% of that on all. A charge that is only such a carrier isn't counted, and a method that doesn't hold a charge has no value for its levels. A defect that is positive at mid-gap acts as a donor, and one that is negative as an acceptor, while a neutral one may still be a deep trap. There two charges are given where a level lies within 0.1 eV, and a neutral defect's spread carrier counts as given up. The screening length is 2π times the in-plane polarisability. One-electron levels are Kohn–Sham eigenvalues above that method's valence band, aligned by the far atoms with no charge correction. They're among the ten bands on either side of the last filled one, less those that spread over the cell. Without spin or spin–orbit coupling each holds two electrons. HSE06's solid reservoirs have r²SCAN+rVV10's cells, which are scaled to its own minimum unless they hold layers, chains or molecules. In a limit that is rich in one of the host's elements, the monolayer sets the other's, and no further compound is considered. A method in which the monolayer is unstable against its elements has no such limits. Heights count from the bent sheet, and nearest atoms are in Å from the defect's middle, with z along the normal. Moments are Hirshfeld's. A small v is a vacancy.", "notes": ["HSE06 suits metals poorly, so its formation energies that rest on metallic Pd are less sure, though the levels don't rest on that. In HSE06, r²SCAN+rVV10 and rev-vdW-DF2 that metal has a cohesion of about 3.0, 4.4 and 4.0 eV an atom.", "HSE06 suits metals poorly, so its formation energies that rest on metallic Pt are less sure, though the levels don't rest on that. In HSE06, r²SCAN+rVV10 and rev-vdW-DF2 that metal has a cohesion of about 4.9, 6.1 and 5.9 eV an atom.", "Pt_ad(0) is counted, in r²SCAN+rVV10 and the runs that start from it, with a net spin of 2 μB and another shape. There: One S lies 1.00 Å outwards and 0.51 Å sideways from a site of S, with 1 Pt at 2.21 Å and 2 Pd at 2.43 and 2.48 Å. One S lies 0.98 Å outwards and 0.49 Å sideways from a site of S, with 1 Pt at 2.21 Å and 2 Pd at 2.43 and 2.47 Å. One Pt lies 0.63 Å inwards and 0.82 Å sideways from a site of S, with 2 S at 2.21 Å and 4 Pd at 2.73 (×2) and 2.83 (×2) Å. Those two sites are 2.10 Å apart. The sheet bends by 0.5 Å across the cell.", "Pt_ad(-1) bends or strains the whole cell, so its energy depends on the cell's size.", "In HSE06 the level to the charge +2 lies well inside the valence band, and isn't listed.", "In HSE06 the level to the charge -2 lies well inside the conduction band, and isn't listed."], "host_values": {"lattice_constants_Å": {"HSE06": [5.427, 5.524], "r²SCAN+rVV10": [5.407, 5.526], "rev-vdW-DF2": [5.435, 5.551]}, "bonds_in_HSE06_Å": {"S–S": [2.08], "Pd–S": [2.31, 2.32]}, "band_gap_eV": {"HSE06": 2.19, "screened hybrid": 2.76, "r²SCAN+rVV10": 1.44, "rev-vdW-DF2": 1.3, "r²SCAN+rVV10 with spin–orbit coupling": 1.41, "G₀W₀ from r²SCAN, on HSE06's structure": 2.49}, "valence_band_from_the_vacuum_eV": {"HSE06": -6.2, "screened hybrid": -6.53, "r²SCAN+rVV10": -5.75, "rev-vdW-DF2": -5.78, "r²SCAN+rVV10 with spin–orbit coupling": -5.75}, "static_screening_length_in_r²SCAN+rVV10_Å": 24.8, "formation_energy_eV_per_formula_unit": {"HSE06": -1.29, "r²SCAN+rVV10": -0.65, "rev-vdW-DF2": -0.58}}, "states": [{"charge": 1, "method": "HSE06", "net_spin_μB": 1, "structure": "One S lies 0.92 Å outwards and 0.54 Å sideways from a site of S, with 1 Pt at 2.18 Å and 2 Pd at 2.37 and 2.39 Å. One S lies 0.93 Å outwards and 0.54 Å sideways from a site of S, with 1 Pt at 2.18 Å and 2 Pd at 2.38 Å. One Pt lies 0.63 Å inwards and 0.83 Å sideways from a site of S, with 2 S at 2.18 Å and 4 Pd at 2.73 (×2) and 2.81 (×2) Å. Those two sites are 2.09 Å apart. The sheet bends by 0.5 Å across the cell.", "largest_moments_μB": ["Pt 0.35", "S 0.15", "S 0.15", "Pd 0.07", "Pd 0.07", "Pd 0.06", "Pd 0.06"], "Bader_charges_e": ["S -0.22", "S -0.22", "Pt +0.21"], "charge_correction_eV": 0.72, "nearest_atoms": ["S 1.13 -1.09 1.69", "S -0.85 0.79 -1.70", "Pt 0.14 -0.15 0.00", "Pd 0.03 2.62 -0.46", "Pd 0.26 -2.92 0.46", "Pd 2.86 -0.21 0.29", "Pd -2.58 -0.10 -0.30", "S 2.40 -3.64 1.03", "S -2.11 3.33 -1.03", "S 2.14 2.00 0.50", "S -1.86 -2.31 -0.50", "S 3.41 -2.38 -0.29", "S -3.13 2.07 0.28"]}, {"charge": 0, "method": "HSE06", "net_spin_μB": 0, "structure": "One Pt lies 0.97 Å beyond the sheet's outer plane of atoms, in line with a site of S on the sheet's far side along the normal, with 2 S at 2.16 and 2.19 Å and 2 Pd at 2.88 and 3.00 Å. Of the host's atoms, these have drawn apart: S–S from 2.08 to 3.05 Å. The sheet bends by 0.5 Å across the cell.", "Bader_charges_e": ["Pt +0.13"], "nearest_atoms": ["Pt 0.00 0.00 1.90", "S 1.56 -1.49 1.78", "S -0.02 0.09 -0.30", "Pd -2.21 -0.52 0.11", "Pd 0.53 2.29 0.03", "S 2.65 1.66 0.85", "S -2.74 1.67 0.60"], "next_states_found": [{"higher_by_eV": {"HSE06": 0.21}, "net_spin_μB": 2, "structure": "One S lies 0.97 Å outwards and 0.50 Å sideways from a site of S, with 1 Pt at 2.19 Å and 2 Pd at 2.43 and 2.45 Å. One S lies 0.98 Å outwards and 0.51 Å sideways from a site of S, with 1 Pt at 2.19 Å and 2 Pd at 2.43 and 2.45 Å. One Pt lies 0.62 Å inwards and 0.83 Å sideways from a site of S, with 2 S at 2.19 Å and 4 Pd at 2.75 (×2) and 2.83 (×2) Å. Those two sites are 2.08 Å apart. The sheet bends by 0.5 Å across the cell."}, {"higher_by_eV": {"HSE06": 0.24}, "net_spin_μB": 0, "structure": "One S lies 0.94 Å outwards and 0.50 Å sideways from a site of S, with 1 Pt at 2.20 Å and 2 Pd at 2.37 and 2.40 Å. One S lies 0.94 Å outwards and 0.51 Å sideways from a site of S, with 1 Pt at 2.20 Å and 2 Pd at 2.37 and 2.40 Å. One Pt lies 0.63 Å inwards and 0.83 Å sideways from a site of S, with 2 S at 2.20 Å and 4 Pd at 2.76 (×2) and 2.88 (×2) Å. Those two sites are 2.08 Å apart. The sheet bends by 0.6 Å across the cell."}]}, {"charge": -1, "method": "HSE06", "net_spin_μB": 1, "structure": "One Pd lies 1.28 Å along the normal and 0.42 Å sideways from a site of Pd, with 3 S at 2.30, 2.35 and 2.38 Å and 1 Pt at 2.56 Å. From it, that site's other neighbours are 1 S at 3.95 Å. One Pt lies in the sheet's middle plane, in a hollow, with 3 S at 2.23, 2.26 and 2.33 Å and 2 Pd at 2.56 and 2.86 Å. Of the host's atoms, these have drawn apart: S–S from 2.08 to 3.65 Å. The sheet bends by 0.9 Å across the cell.", "largest_moments_μB": ["Pd 0.47", "S 0.21", "Pt 0.09", "S 0.05"], "Bader_charges_e": ["Pd +0.27", "Pt +0.15"], "charge_correction_eV": 0.74, "nearest_atoms": ["Pd -0.40 0.67 -1.80", "Pt 0.42 -1.14 -0.17", "S 0.38 2.45 -0.48", "S -0.91 -1.66 -1.89", "S 0.71 -2.97 1.10", "S -2.61 1.29 -1.76", "S 2.17 -0.22 1.06", "Pd 2.89 -2.41 0.53", "S 3.24 0.85 -0.42", "S -3.30 -0.02 -0.28", "S -0.69 3.98 -1.42", "Pd -2.81 -2.21 -0.70"], "next_states_found": [{"higher_by_eV": {"HSE06": 0.07}, "net_spin_μB": 1, "structure": "One Pd lies 0.95 Å along the normal and 0.52 Å sideways from a site of Pd, with 3 S at 2.29 (×2) and 2.33 Å and 1 Pt at 2.54 Å. From it, that site's other neighbours are 1 S at 3.72 Å. One Pt lies 0.25 Å from the sheet's middle plane, in a hollow, with 3 S at 2.23 and 2.28 (×2) Å and 2 Pd at 2.54 and 2.67 Å. Of the host's atoms, these have drawn apart: S–S from 2.08 to 3.68 Å. The sheet bends by 1.1 Å across the cell."}, {"higher_by_eV": {"HSE06": 0.25}, "net_spin_μB": 1, "structure": "One S lies 0.96 Å outwards and 0.50 Å sideways from a site of S, with 1 Pt at 2.22 Å and 2 Pd at 2.36 and 2.44 Å. One S lies 0.96 Å outwards and 0.49 Å sideways from a site of S, with 1 Pt at 2.22 Å and 2 Pd at 2.37 and 2.44 Å. One Pt lies 0.62 Å inwards and 0.83 Å sideways from a site of S, with 4 S at 2.22 (×2), 2.81 and 2.83 Å and 4 Pd at 2.76 (×2) and 2.94 (×2) Å. Those two sites are 2.08 Å apart. The sheet bends by 0.7 Å across the cell."}]}], "lowest_neutral_shapes_of_the_search": [{"method": "r²SCAN+rVV10, roughly, in the small cell", "above_the_lowest_eV": 0.0, "net_spin_μB": 2, "structure": "One S lies 1.01 Å outwards and 0.50 Å sideways from a site of S, with 1 Pt at 2.20 Å and 2 Pd at 2.43 and 2.49 Å. One S lies 0.98 Å outwards and 0.49 Å sideways from a site of S, with 1 Pt at 2.21 Å and 2 Pd at 2.43 and 2.47 Å. One Pt lies 0.63 Å inwards and 0.82 Å sideways from a site of S, with 2 S at 2.21 Å and 4 Pd at 2.71, 2.73 and 2.83 (×2) Å. Those two sites are 2.10 Å apart. The sheet bends by 0.4 Å across the cell."}, {"method": "r²SCAN+rVV10, roughly, in the small cell", "above_the_lowest_eV": 0.06, "net_spin_μB": 0, "structure": "One Pt lies 0.83 Å beyond the sheet's outer plane of atoms, in line with a site of S on the sheet's far side along the normal, with 2 S at 2.16 and 2.21 Å and 2 Pd at 2.78 and 2.92 Å. Of the host's atoms, these have drawn apart: S–S from 2.10 to 3.11 Å. The sheet bends by 0.4 Å across the cell."}, {"method": "r²SCAN+rVV10, roughly, in the small cell", "above_the_lowest_eV": 0.07, "net_spin_μB": 0, "structure": "One S lies 0.96 Å outwards and 0.77 Å sideways from a site of S, with 1 Pt at 2.25 Å and 2 Pd at 2.31 Å. From it, that site's other neighbours are 1 S at 3.28 Å. One S lies 0.93 Å outwards and 0.79 Å sideways from a site of S, with 1 S at 2.14 Å, 1 Pt at 2.21 Å and 1 Pd at 2.63 Å. From it, that site's other neighbours are 1 Pd at 3.61 Å. One Pt lies 0.63 Å beyond the sheet's outer plane of atoms, in a hollow, with 3 S at 2.21 (×2) and 2.25 Å and 2 Pd at 2.61 and 2.65 Å. Those two sites are 3.19 Å apart, in one plane of atoms. The sheet bends by 0.7 Å across the cell."}, {"method": "r²SCAN+rVV10, roughly, in the small cell", "above_the_lowest_eV": 0.24, "net_spin_μB": 0, "structure": "One Pd lies 1.30 Å along the normal and 0.40 Å sideways from a site of Pd, with 3 S at 2.25 and 2.36 (×2) Å and 1 Pt at 2.56 Å. From it, that site's other neighbours are 1 S at 3.91 Å. One Pt lies 0.12 Å from the sheet's middle plane, in a hollow, with 3 S at 2.25 (×2) and 2.34 Å and 2 Pd at 2.56 and 2.86 Å. Of the host's atoms, these have drawn apart: S–S from 2.10 to 3.64 Å. The sheet bends by 0.7 Å across the cell."}], "run_times": ["r²SCAN+rVV10 single point in our DFT code (48 atoms): 17 s on 4 vCPUs (AMD EPYC).", "r²SCAN+rVV10 rough relaxations of the search, up to eight in turn, in our DFT code, 26 runs (49 atoms): 68 to 1,637 s each on 4 vCPUs (AMD EPYC 9755).", "relaxations with a learned potential, and not DFT (49 atoms): 3 s on one shared H100.", "r²SCAN+rVV10 single point in our DFT code, 7 runs (72 to 73 atoms): 37 to 151 s each on 16 vCPUs (AMD EPYC, AMD EPYC 9755, Intel Xeon).", "r²SCAN+rVV10 relaxation in our DFT code, 13 runs (73 atoms): 117 to 367 s each on 16 vCPUs (AMD EPYC 9755).", "HSE06 single point in our DFT code (72 atoms): 10 s on one H200.", "HSE06 relaxation in our DFT code, 12 runs (73 atoms): 13 to 27 s each on one H100.", "HSE06 search for a lower electronic state in our DFT code, 6 runs (73 atoms): 22 to 53 s each on one H100.", "r²SCAN+rVV10 search for a lower electronic state in our DFT code, 8 runs (73 atoms): 292 to 1,027 s each on 16 vCPUs (AMD EPYC 9755).", "screened hybrid single point in our DFT code (72 atoms): 21 s on one H200.", "screened hybrid single point with a search for a lower electronic state in our DFT code, 5 runs (73 atoms): 39 to 90 s each on one H100.", "rev-vdW-DF2 single point in our DFT code (72 atoms): 16 s on 16 vCPUs (AMD EPYC).", "rev-vdW-DF2 relaxation with a search for a lower electronic state in our DFT code, 5 runs (73 atoms): 97 to 251 s each on 16 vCPUs (AMD EPYC 9755).", "r²SCAN+rVV10 spin–orbit single point in our DFT code (72 atoms): 13 s on one H200.", "r²SCAN+rVV10 spin–orbit single point with a search for a lower electronic state in our DFT code, 5 runs (73 atoms): 16 to 34 s each on one H100."]}